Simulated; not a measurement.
{"formula": "C14H8N2", "space_group": "C2/c", "property": "orbital make-up of the electronic states", "method": {"name": "r²SCAN+rVV10, with Löwdin's projections of the states", "program": "our DFT code", "known_error": "In our tests on 61 crystals, our DFT code and VASP agreed within 0.05 eV on a centre and 1 point on a share nine times in ten, but another choice of orbitals often changes a share by 10 to 60% of itself, and typically moves a centre by 0.1 eV, or by 0.3 for an early metal's d and 0.7 for a metal's p."}, "notes": ["Our DFT code projects the states on free atoms' orbitals, made orthogonal by Löwdin's method, and our own script averages over energy, so counts and shares are approximate.", "A shell's centre is the mean energy of the middle 80% of its filled states, over all its element's atoms, and its marks are the means around their 10% and 90% points. Its count includes its share of the bonds, so a formally empty shell has one too.", "What a shell has below the lowest energy that is counted, as in the 2s bands of N, O and F, is left out, so its count can be short.", "Energies are from the valence-band top, and states are counted down to −12 eV. A shell may have gaps between its marks, so its centre is a mean and needn't be a level. Weight in a distant band can pull a mark far out, and the centre too.", "The shares of the highest filled and the lowest empty state are means over any states that are degenerate with them. Those within 0.3 eV can differ, since a flatter band nearby can outweigh that state.", "The rest of the states lies in shells that aren't named, such as most elements' outer s, or in no orbital, as between the atoms.", "The remaining notes are on the crystal's structure and ground state.", "In a crystal of molecules, the gap in r²SCAN+rVV10 was typically 35 to 45% narrower than by G₀W₀ in our tests."], "values": {"filled_shells": {"C 2p": {"electrons_per_atom": 2.8, "centre_eV": -4.71, "lower_mark_eV": -9.7, "upper_mark_eV": -1.1}, "H 1s": {"electrons_per_atom": 0.7, "centre_eV": -5.65, "lower_mark_eV": -9.9, "upper_mark_eV": -3.0}, "N 2p": {"electrons_per_atom": 3.5, "centre_eV": -3.18, "lower_mark_eV": -4.4, "upper_mark_eV": -1.6}}, "shares_within_0.3_eV_of_the_valence_band_top_percent": {"C 2p": 95, "N 2p": 4, "the rest": 1}, "shares_within_0.3_eV_of_the_conduction_band_bottom_percent": {"C 2p": 82, "N 2p": 14, "H 1s": 1, "the rest": 4}, "shares_of_the_highest_filled_state_percent": {"C 2p": 95, "N 2p": 4, "the rest": 1}, "shares_of_the_lowest_empty_state_percent": {"C 2p": 81, "N 2p": 13, "H 1s": 1, "the rest": 5}}, "structure": {"cell": {"a": 15.629, "b": 3.778, "c": 16.527, "beta": 102.43}, "sites": [["C", "8f", 0.03, 0.2583, 0.1099], ["C", "8f", 0.0412, 0.4908, 0.7819], ["C", "8f", 0.0444, 0.396, 0.3641], ["C", "8f", 0.1194, 0.3714, 0.7633], ["C", "8f", 0.1229, 0.4019, 0.424], ["C", "8f", 0.1971, 0.366, 0.8229], ["C", "8f", 0.1992, 0.4801, 0.9032], ["H", "8f", 0.119, 0.2741, 0.7016], ["H", "8f", 0.1222, 0.3107, 0.486], ["H", "8f", 0.2566, 0.2698, 0.8069], ["H", "8f", 0.2603, 0.4747, 0.9487], ["N", "8f", 0.0879, 0.1389, 0.0856]], "relaxed_in": "r²SCAN+rVV10", "starting_structure": "a measured one from the Crystallography Open Database"}, "ground_state": {"method": "r²SCAN+rVV10", "program": "our DFT code", "energy_above_hull_meV_per_atom": 256, "magnetic_order": "none"}, "notes_on_the_results": {"notes": ["The remaining notes are on the crystal's structure and ground state.", "Its volume ends 6% smaller than in the measured structure from which it began. The calculation leaves out thermal and zero-point expansion."]}, "run_times": {"this_property": ["Our DFT code, r²SCAN+rVV10 single point with density of states (48 atoms, 147 k-points, 900-point k-mesh for the density of states): 2.3 min on 16 vCPUs (Intel Xeon)."]}}